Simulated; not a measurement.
{"material": "amorphous SiO₂/largely crystalline HfO₂ with an oxide layer of 75% Zr and 25% Ge", "family": "dipole layers between amorphous silica and largely crystalline hafnia", "design": {"dopant": "Zr", "codopant": "Ge", "share": 25}, "added_cations_1e14_per_cm2": {"Ge": 1.81, "Zr": 5.44}, "method": "Learned potentials made this structure. NEP89 quenched the two films, and PET-MAD relaxed them, and then, with every mass set to 25 u, melted the middle of the stack at 5000 K, held it at 3200 K for 4.5 ps, cooled it to 1400 K in 9 ps and then to 100 K, and relaxed it. r²SCAN at 500 eV (PAW, Γ point, dipole correction) then relaxed it for up to 12 steps, towards 0.12 eV/Å. Atoms tagged 0 stayed where the potentials put them, and those tagged 2 moved as one body. The undoped stacks' and crystalline oxides' values were calculated beforehand in the DFT code, with the same PAW files. A threshold shift is the vacuum step of a blank, which is the same stack with a layer of HfO₂, less this stack's.", "check_against_measurements": "This method missed its check: for six elements, differences between mean shifts were 0.32 V off, where 0.25 was allowed and predicting no change gives 0.44. That supports a large change's direction, and not its size. The other quantities are unchecked. No measured shift was compared for Ge. No measured shift was compared for Zr.", "limits": "There is no silicon channel, gate metal or fixed charge, and the layer was put at the interface by hand. The potentials have no explicit long-range electrostatics. PET-MAD's energies favour large dipoles more than r²SCAN's do, so it probably exaggerates differences between layers. The slab's free faces can set its gap. The melt's height is fixed by an assumed volume for each oxide, which the added thickness mostly repeats.", "note": "This is one small glass. Its step scatters from glass to glass by 0.6 to 1.2 V, depending on the layer, so only the mean of many is a prediction. A state's shares are as the DFT code divides it among the atoms, and another division would give other shares.", "zero_of_the_shifts": "The blank only adds HfO₂ to HfO₂, which should shift nothing, yet its vacuum step lies 0.26 ± 0.05 V from that of the stack with no layer, for an unknown cause. So the zero of these shifts is unsure by about that much, and those from the blank were mostly more negative than the measured ones. This layer's mean shift is negative from the blank and positive from the stack with no layer, so the calculation doesn't show which way it moves a threshold.", "threshold_shift_of_all_cells_V": {"mean": -0.097, "standard_error": 0.07, "cells": 127, "mean_from_the_stack_with_no_layer": 0.168}, "r2SCAN": {"vacuum_step_hafnia_less_silica_eV": -1.494, "slab_gap_eV": 4.041, "highest_filled_state_shares": {"O": 0.95, "Si": 0.0, "Hf": 0.03, "Zr": 0.02, "Ge": 0.0}, "lowest_empty_state_shares": {"O": 0.4, "Si": 0.0, "Hf": 0.6, "Zr": 0.01, "Ge": 0.0}, "threshold_shift_V": -0.297, "largest_force_left_eV_per_angstrom": 0.106, "dopants": {"Ge": {"effective_coordination_number": 4.37, "oxygen_bond_angstrom": 1.788, "share_of_its_oxygens_on_Si": 0.11, "share_of_its_oxygens_on_Hf": 0.56}, "Zr": {"effective_coordination_number": 4.74, "oxygen_bond_angstrom": 2.052, "share_of_its_oxygens_on_Si": 0.33, "share_of_its_oxygens_on_Hf": 0.56}}, "Si_O_Si_bridges": 43, "oxygens_on_one_Si": 10, "O_O_bonds": 0}, "structure_from_the_learned_potentials": {"cell_angstrom": [10.5, 10.5, 29.0], "elements": "O O Si O Si O Si O O O O Si O Si O O Si O O O O O O Si O O O O Si O O O Si Si Si O O Si O O Si O Si O O Si Si O O Si O Si Si O Si Si O O O O O O O O O O O Si O O Si Si Hf O O Hf O Hf Hf O O O O O O Hf O Hf O O O O O Hf Hf O Hf Hf O O Hf Hf O O Hf Hf Hf O O Hf O Hf O O O O O O Hf Hf O O O Hf O Hf O O O O O O O O O O O O Hf O O O Hf Hf O Zr Zr O O O Zr O Zr Zr O O O O Zr Ge Ge O O O O O O O", "tags": "111000110001001010101111110011110111101001001100010100001011100110110101222222112212222211212222122111211211212111222212121211211121111121121121111111111111111111111111", "positions_angstrom": [[0.065, 4.894, 9.842], [3.299, 5.561, 10.03], [0.488, 6.224, 10.657], [10.055, 2.446, 8.978], [4.059, 4.326, 6.028], [10.076, 6.903, 7.82], [3.145, 6.15, 11.53], [7.362, 0.718, 11.929], [9.13, 8.247, 5.941], [6.52, 6.773, 7.783], [8.006, 0.011, 5.873], [4.348, 8.785, 10.704], [5.602, 4.932, 5.962], [1.937, 6.441, 5.72], [1.194, 7.361, 9.761], [5.473, 0.71, 6.611], [2.659, 8.412, 15.429], [7.048, 4.171, 8.015], [7.425, 6.833, 12.28], [9.766, 10.467, 7.726], [9.056, 0.243, 10.074], [5.558, 8.042, 9.908], [3.519, 9.577, 9.53], [3.44, 0.698, 9.497], [6.962, 2.566, 10.373], [9.811, 6.88, 11.461], [3.003, 5.303, 5.182], [2.064, 6.485, 7.345], [8.859, 0.144, 11.654], [6.488, 4.746, 13.442], [2.115, 3.364, 9.295], [1.082, 8.596, 15.86], [3.913, 1.186, 6.455], [8.437, 7.713, 11.393], [6.48, 3.88, 9.562], [4.81, 9.704, 11.956], [1.529, 5.776, 11.871], [9.46, 9.825, 6.236], [6.887, 5.032, 10.638], [7.665, 1.368, 8.068], [1.809, 9.397, 5.978], [8.085, 7.839, 9.806], [6.841, 5.403, 6.96], [6.835, 9.361, 7.987], [8.099, 1.071, 16.415], [0.594, 3.36, 9.851], [6.793, 7.977, 8.842], [0.389, 10.054, 5.452], [3.007, 0.001, 5.745], [6.049, 1.51, 11.254], [3.948, 2.685, 5.736], [3.444, 4.277, 9.076], [1.074, 7.456, 8.181], [0.328, 6.162, 5.415], [9.141, 1.09, 8.742], [9.542, 6.713, 6.293], [2.169, 1.453, 13.274], [3.537, 4.511, 7.509], [4.875, 3.675, 9.473], [5.152, 1.824, 12.557], [0.722, 2.945, 11.459], [3.166, 1.264, 7.9], [1.465, 8.93, 7.54], [10.39, 3.014, 14.688], [3.338, 7.723, 11.384], [2.218, 7.992, 5.216], [10.316, 0.685, 12.221], [7.423, 5.183, 12.199], [8.254, 5.712, 6.18], [2.195, 0.994, 10.602], [6.946, 0.243, 7.117], [1.264, 1.421, 11.913], [9.786, 8.811, 23.38], [2.783, 2.314, 21.812], [8.031, 4.718, 23.807], [8.035, 0.904, 22.292], [9.781, 2.316, 21.809], [4.534, 0.904, 22.295], [4.715, 5.193, 18.279], [7.927, 1.166, 20.075], [2.783, 7.562, 21.795], [1.034, 9.956, 23.812], [7.891, 8.981, 19.692], [8.038, 9.96, 23.813], [9.785, 5.034, 21.992], [6.285, 8.813, 23.384], [6.283, 10.289, 22.003], [1.036, 6.15, 22.275], [9.881, 3.947, 18.159], [8.051, 3.681, 19.884], [4.531, 9.959, 23.818], [0.993, 5.909, 16.547], [9.79, 7.562, 21.792], [2.785, 3.567, 23.393], [6.284, 3.57, 23.388], [8.032, 2.274, 23.764], [2.837, 2.194, 19.715], [9.783, 3.568, 23.391], [9.786, 10.288, 21.997], [6.357, 6.44, 18.104], [1.965, 2.3, 15.298], [7.982, 5.01, 18.301], [4.536, 2.272, 23.768], [2.861, 6.178, 18.326], [6.25, 7.8, 19.617], [1.034, 0.903, 22.291], [9.824, 2.66, 19.795], [9.701, 1.382, 18.279], [1.034, 7.514, 23.751], [9.674, 7.872, 19.588], [1.035, 4.712, 23.809], [0.995, 5.172, 18.468], [4.661, 6.343, 20.138], [1.292, 8.852, 19.278], [6.284, 5.035, 21.987], [8.037, 7.52, 23.746], [6.28, 2.315, 21.808], [2.786, 5.032, 21.995], [2.904, 7.724, 19.672], [8.035, 6.153, 22.273], [4.517, 8.832, 19.389], [4.536, 4.716, 23.809], [8.108, 6.449, 20.097], [2.784, 8.811, 23.383], [2.133, 3.715, 16.941], [7.944, 0.089, 18.222], [1.03, 2.269, 23.765], [9.684, 9.326, 17.998], [8.376, 8.431, 15.519], [6.043, 1.088, 18.192], [6.286, 7.565, 21.794], [3.734, 1.286, 15.553], [0.878, 6.42, 20.093], [2.871, 0.811, 18.183], [9.607, 6.591, 17.981], [0.975, 1.058, 20.073], [4.538, 7.519, 23.746], [3.035, 9.3, 14.155], [6.192, 2.454, 19.68], [2.784, 10.287, 21.999], [4.313, 4.999, 16.182], [4.551, 1.251, 20.294], [4.535, 6.151, 22.274], [0.855, 0.079, 18.159], [4.182, 3.632, 19.438], [5.079, 5.76, 14.371], [0.072, 4.61, 13.446], [10.085, 6.196, 14.398], [4.058, 5.587, 12.682], [5.686, 10.143, 15.101], [9.295, 2.589, 16.397], [5.876, 7.384, 15.005], [10.022, 7.392, 15.994], [4.562, 0.096, 17.09], [8.872, 4.478, 12.419], [3.501, 8.916, 16.743], [6.265, 3.889, 18.213], [8.739, 9.106, 12.121], [4.311, 0.27, 13.618], [2.479, 5.223, 15.855], [6.687, 8.77, 15.66], [2.12, 4.265, 14.389], [2.999, 6.827, 15.06], [8.171, 4.226, 16.437], [0.793, 1.172, 16.387], [6.444, 9.203, 17.386], [1.247, 3.596, 19.768], [4.93, 1.102, 10.061]]}, "structure_after_r2SCAN": {"cell_angstrom": [10.5, 10.5, 29.0], "elements": "O O Si O Si O Si O O O O Si O Si O O Si O O O O O O Si O O O O Si O O O Si Si Si O O Si O O Si O Si O O Si Si O O Si O Si Si O Si Si O O O O O O O O O O O Si O O Si Si Hf O O Hf O Hf Hf O O O O O O Hf O Hf O O O O O Hf Hf O Hf Hf O O Hf Hf O O Hf Hf Hf O O Hf O Hf O O O O O O Hf Hf O O O Hf O Hf O O O O O O O O O O O O Hf O O O Hf Hf O Zr Zr O O O Zr O Zr Zr O O O O Zr Ge Ge O O O O O O O", "tags": "111000110001001010101111110011110111101001001100010100001011100110110101222222112212222211212222122111211211212111222212121211211121111121121121111111111111111111111111", "positions_angstrom": [[0.074, 4.916, 9.803], [3.223, 5.612, 9.899], [0.48, 6.25, 10.623], [10.055, 2.446, 8.978], [4.059, 4.326, 6.028], [10.076, 6.903, 7.82], [3.121, 6.108, 11.43], [7.324, 0.74, 11.917], [9.13, 8.247, 5.941], [6.52, 6.773, 7.783], [8.006, 0.011, 5.873], [4.348, 8.741, 10.66], [5.602, 4.932, 5.962], [1.937, 6.441, 5.72], [1.191, 7.403, 9.759], [5.473, 0.71, 6.611], [2.536, 8.248, 15.112], [7.048, 4.171, 8.015], [7.44, 6.774, 12.236], [9.766, 10.467, 7.726], [9.016, 0.233, 10.06], [5.551, 7.995, 9.884], [3.514, 9.533, 9.492], [3.422, 0.654, 9.458], [6.914, 2.579, 10.366], [9.82, 6.916, 11.433], [3.003, 5.303, 5.182], [2.064, 6.485, 7.345], [8.804, 0.14, 11.636], [6.537, 4.594, 13.264], [2.101, 3.35, 9.275], [0.974, 8.466, 15.587], [3.913, 1.186, 6.455], [8.426, 7.706, 11.376], [6.438, 3.875, 9.526], [4.834, 9.693, 11.863], [1.52, 5.767, 11.814], [9.46, 9.825, 6.236], [6.845, 5.082, 10.518], [7.665, 1.368, 8.068], [1.809, 9.397, 5.978], [8.089, 7.851, 9.792], [6.841, 5.403, 6.96], [6.835, 9.361, 7.987], [7.967, 0.686, 15.991], [0.584, 3.378, 9.818], [6.793, 7.977, 8.842], [0.389, 10.054, 5.452], [3.007, 0.001, 5.745], [6.002, 1.505, 11.222], [3.948, 2.685, 5.736], [3.418, 4.269, 9.056], [1.074, 7.456, 8.181], [0.328, 6.162, 5.415], [9.141, 1.09, 8.742], [9.542, 6.713, 6.293], [2.159, 1.367, 13.128], [3.537, 4.511, 7.509], [4.833, 3.672, 9.489], [5.078, 1.817, 12.505], [0.712, 2.919, 11.413], [3.166, 1.264, 7.9], [1.465, 8.93, 7.54], [10.316, 2.857, 14.416], [3.375, 7.676, 11.391], [2.218, 7.992, 5.216], [10.281, 0.658, 12.176], [7.443, 5.135, 12.046], [8.254, 5.712, 6.18], [2.129, 0.935, 10.504], [6.946, 0.243, 7.117], [1.219, 1.366, 11.807], [9.601, 8.557, 22.939], [2.597, 2.06, 21.37], [7.846, 4.464, 23.366], [7.849, 0.65, 21.851], [9.595, 2.062, 21.368], [4.348, 0.65, 21.854], [4.539, 4.943, 17.939], [7.768, 0.913, 19.676], [2.597, 7.307, 21.354], [0.849, 9.702, 23.371], [7.76, 8.728, 19.33], [7.852, 9.706, 23.372], [9.599, 4.78, 21.551], [6.099, 8.558, 22.943], [6.097, 10.034, 21.562], [0.85, 5.895, 21.834], [9.725, 3.677, 17.712], [7.881, 3.417, 19.425], [4.345, 9.705, 23.377], [0.843, 5.732, 16.174], [9.604, 7.308, 21.351], [2.599, 3.313, 22.952], [6.098, 3.316, 22.947], [7.846, 2.02, 23.323], [2.649, 1.965, 19.299], [9.597, 3.314, 22.95], [9.6, 10.034, 21.555], [6.188, 6.165, 17.68], [1.876, 2.168, 15.103], [7.8, 4.723, 17.839], [4.35, 2.018, 23.327], [2.697, 5.957, 17.914], [6.116, 7.564, 19.162], [0.849, 0.649, 21.85], [9.656, 2.402, 19.365], [9.512, 1.099, 17.872], [0.848, 7.259, 23.31], [9.505, 7.584, 19.185], [0.849, 4.458, 23.367], [0.816, 4.911, 18.049], [4.493, 6.133, 19.706], [1.122, 8.597, 18.881], [6.099, 4.781, 21.546], [7.851, 7.265, 23.305], [6.094, 2.06, 21.367], [2.6, 4.778, 21.553], [2.757, 7.51, 19.233], [7.849, 5.898, 21.832], [4.367, 8.631, 18.987], [4.35, 4.462, 23.368], [7.917, 6.191, 19.671], [2.598, 8.556, 22.942], [2.038, 3.574, 16.7], [7.801, -0.188, 17.856], [0.844, 2.015, 23.324], [9.526, 9.022, 17.572], [8.22, 8.273, 15.155], [5.94, 0.839, 17.792], [6.101, 7.311, 21.353], [3.619, 1.14, 15.391], [0.686, 6.158, 19.667], [2.662, 0.544, 17.814], [9.393, 6.326, 17.561], [0.785, 0.803, 19.645], [4.352, 7.264, 23.305], [2.913, 9.216, 13.902], [6.011, 2.209, 19.264], [2.598, 10.032, 21.558], [4.179, 4.801, 15.856], [4.363, 0.984, 19.841], [4.349, 5.897, 21.832], [0.677, -0.197, 17.745], [4.028, 3.389, 19.11], [5.054, 5.533, 14.12], [0.018, 4.482, 13.246], [9.912, 6.078, 14.124], [4.068, 5.353, 12.434], [5.523, 9.98, 14.932], [9.111, 2.252, 15.988], [5.71, 7.235, 14.691], [9.876, 7.281, 15.69], [4.402, -0.186, 16.871], [8.874, 4.388, 12.128], [3.38, 8.628, 16.462], [6.06, 3.63, 17.801], [8.664, 9.107, 12.106], [4.197, 0.229, 13.482], [2.378, 5.12, 15.544], [6.546, 8.588, 15.36], [2.037, 4.1, 14.128], [2.86, 6.677, 14.7], [7.956, 3.865, 16.025], [0.632, 0.98, 16.03], [6.309, 8.877, 17.122], [1.059, 3.347, 19.377], [4.9, 1.091, 10.018]]}, "run_times": ["melt and quench of 2 cells with the learned potential PET-MAD, 64 runs (168 atoms): 2,061 to 4,903 s each on 4 vCPUs (AMD EPYC, Intel Xeon).", "r²SCAN relaxation, 128 runs (168 atoms): 101 to 600 s each on 16 vCPUs (AMD EPYC, Intel Xeon).", "HSE06 single point, 4 runs (168 atoms): 434 to 776 s each on 16 vCPUs (AMD EPYC, Intel Xeon)."]}